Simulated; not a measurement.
{"material": "amorphous In₅₀Ga₃₀Ge₂₀ oxide", "nominal_atomic_percent": {"Ga": 11.54, "Ge": 7.69, "In": 19.23, "O": 61.54}, "how_its_cells_were_made": "The learned potential PET-MAD-S 1.6 cooled 6 melts of about 100 atoms (starting temperature 3300 to 4000 K) at 73 to 88 K/ps, with its pressure corrected to DFT's, to 45% of their starting temperature, and then to 300 K in a few ps. VASP, in r²SCAN+rVV10 without spin, then relaxed each glass's atoms and volume at 0 K. Springs kept the hot anions from pairing. So fast a quench leaves more disorder than a real glass has, and the composition may really crystallise or unmix.", "cell": "Number 4 of 6. One cell's values scatter about the glass's.", "atoms_in_the_cell": {"Ga": 12, "Ge": 8, "In": 18, "O": 61}, "structure": {"method": "A learned potential's quench, last relaxed in r²SCAN+rVV10 by our DFT code.", "cubic_cell_side_angstrom": 10.857, "positions_angstrom": {"Ga": [[3.56, 9.14, 0.97], [6.24, 8.5, 3.47], [6.11, 10.6, 0.65], [4.62, 0.37, 5.13], [1.28, 8.19, 2.57], [8.02, 5.27, 0.29], [10.32, 2.07, 3.41], [4.33, 6.64, 7.24], [10.48, 1.72, 7.54], [0.59, 0.09, 1.24], [5.0, 6.87, 1.58], [9.59, 4.52, 5.56]], "Ge": [[1.24, 4.48, 7.66], [7.54, 6.35, 7.05], [4.21, 2.63, 2.77], [3.32, 8.57, 5.35], [7.74, 7.94, 0.61], [10.28, 9.48, 7.72], [3.12, 4.94, 4.73], [3.97, 9.3, 8.74]], "In": [[7.79, 1.75, 5.57], [10.23, 6.3, 9.16], [3.11, 1.4, 10.5], [0.79, 10.49, 4.65], [2.23, 5.56, 1.52], [6.62, 4.9, 3.95], [2.24, 0.97, 7.17], [4.91, 4.11, 10.39], [10.32, 5.2, 2.65], [8.76, 10.31, 2.66], [5.59, 1.05, 8.27], [9.47, 8.02, 4.8], [7.0, 9.29, 6.66], [8.11, 3.48, 8.7], [4.65, 3.61, 7.05], [7.49, 2.67, 1.95], [8.63, 0.08, 9.91], [10.68, 2.92, 0.02]], "O": [[6.96, 3.8, 10.59], [9.66, 6.07, 4.41], [3.21, 0.04, 8.78], [6.59, 2.74, 7.46], [4.24, 2.58, 9.14], [6.34, 0.36, 6.02], [4.29, 10.8, 0.48], [8.26, 4.83, 2.07], [4.91, 9.19, 4.76], [9.46, 1.91, 9.25], [10.72, 9.17, 6.06], [1.96, 8.67, 4.24], [1.12, 1.3, 10.82], [8.63, 10.26, 7.84], [2.95, 10.37, 5.72], [3.23, 7.55, 1.93], [7.96, 8.36, 2.29], [8.01, 5.63, 8.54], [9.52, 2.24, 1.7], [10.52, 3.68, 4.2], [5.65, 3.64, 2.46], [1.36, 5.45, 9.09], [4.88, 4.66, 5.24], [0.35, 0.07, 8.18], [5.58, 9.8, 8.19], [3.83, 8.34, 10.14], [4.1, 5.5, 0.72], [6.69, 0.95, 10.06], [7.66, 3.09, 4.08], [9.2, 2.84, 6.73], [7.71, 5.09, 5.85], [0.5, 6.8, 1.72], [9.75, 10.41, 0.75], [0.78, 4.1, 1.39], [2.56, 4.41, 6.44], [9.23, 0.77, 4.27], [4.61, 1.07, 3.45], [3.06, 3.34, 3.86], [7.11, 0.57, 1.95], [0.81, 0.89, 2.92], [4.13, 1.65, 6.55], [6.05, 7.28, 6.93], [1.78, 9.59, 1.39], [0.64, 1.33, 5.9], [1.14, 2.77, 8.16], [10.58, 8.29, 8.9], [3.4, 8.3, 7.38], [9.53, 4.48, 10.12], [4.66, 5.24, 8.35], [3.53, 6.77, 5.56], [5.43, 8.92, 1.77], [10.59, 5.15, 7.03], [10.5, 9.15, 3.31], [6.54, 6.63, 0.47], [8.59, 7.72, 6.78], [7.3, 9.35, 10.56], [5.8, 6.69, 3.29], [2.05, 5.72, 3.64], [3.69, 2.76, 1.08], [9.02, 6.9, 0.02], [7.61, 9.09, 4.62]]}}, "density": {"method": "The volume that VASP's r²SCAN+rVV10 gave after the learned potential's quench.", "known_error": "It was 4% from the measured density (root mean square) in 45 oxide glasses and dense films.", "g_per_cm3": 5.79}, "thermal_conductivity": {"method": "Calculated by the harmonic theory of Allen and Feldman, in r²SCAN+rVV10 without spin, by our plane-wave PAW DFT code. That relaxed the cell's atoms again at its volume, to 0.003 eV/Å, and found its force constants by perturbation theory, at 500 eV and Γ. They were interpolated to 4×4×4 wavevectors, with the long-ranged forces of the Born charges. A mode's diffusivity sums its couplings to the others by the heat flux, and we gave that sum's delta function a Gaussian's standard deviation of 1.1 meV, which is four spacings of the lower half of the modes. The modes have Bose–Einstein statistics, and the structure is frozen at every temperature. Anharmonicity, the long free paths of sound waves, any electrons' heat and a film's interfaces are left out.", "known_error": "It usually reads low, and it failed its check on films. For about 55 bulk oxide glasses at room temperature, it gave a median 0.8 of the measured value, and 0.65 to 1.1 for eight in ten. About a quarter of those were measured as diffusivities, which we multiplied by our own heat capacities. For 19 oxide and nitride films the median was 0.8 too, but that range was 0.5 to 1.6, and it predicted the changes between one laboratory's films no better than assuming none. In–Zn and In–Ga–Zn oxides read 0.45 to 0.75, and no oxide of Hf or Zr could be checked. Other temperatures are nearly unchecked, and the cold values can be much lower still, as Si₃N₄'s was at 100 K.", "at_300_k_w_per_m_k": 0.713, "along_x_y_and_z_at_300_k_w_per_m_k": [0.681, 0.825, 0.634], "by_temperature_w_per_m_k": {"100 K": 0.407, "150 K": 0.531, "200 K": 0.615, "250 K": 0.673, "300 K": 0.713, "400 K": 0.763, "500 K": 0.79, "600 K": 0.806}}, "dielectric_response": {"method": "Perturbation theory in r²SCAN+rVV10 by our DFT code, on a shifted 2×2×2 mesh, with the ions' part from the harmonic modes at Γ. One soft mode can dominate that part in a cell.", "known_error": "These weren't themselves checked against measurements. In 356 oxide cells both constants were a median 2% above those of a method in VASP, whose static constant erred by about 25% against measured oxides. That one was 1.6 to 1.8 times too high for five of nine films with much La or Zr, and only 0.4 to 0.6 of the four highest measured constants, those of Nb₂O₅, SrTa₂O₆, LaLuO₃ and a bismuth borate.", "electronic_dielectric_constant": 3.81, "static_dielectric_constant": 12.4, "mean_born_charges_e": {"Ga": 3.0, "Ge": 3.39, "In": 3.25, "O": -2.0}}, "run_times": ["r²SCAN+rVV10 relaxation, perturbation theory with a field and Allen–Feldman sums in our DFT code (99 atoms): 822 s on 16 vCPUs (AMD EPYC)."]}